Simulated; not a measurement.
{"formula": "BaH2SiP4O14", "space_group": "P-1", "property": "lattice thermal conductivity", "of": {"temperature_K": 600}, "method": {"name": "the phonons' Boltzmann equation with three-phonon, four-phonon and isotope scattering, and wave-like tunnelling between branches, on forces from r²SCAN", "program": "The DFT code, and phono3py 4.13, with our own scripts for the force constants, the four-phonon rates and the isotopes' scattering", "known_error": "In our test of r²SCAN near 300 K on 7 crystals with such strongly damped phonons, it was typically a factor of 1.4 from the measured value, and mostly too low. None of those was a metal or a magnet, or held hydrogen. Our first tests had four-phonon rates from the quartic constants alone. With this record's method, on r²SCAN's or r²SCAN+rVV10's forces from the DFT code, 68 crystals' conductivities near 300 K lay a median of 12% above their measured values, and missed them by a factor of 1.3 on average. Most of those have no molecular ion."}, "notes": ["The conductivity is a mean over directions, for the perfect lattice as it is at 0 K, whether or not that survives to this temperature.", "The force constants were fitted to the forces in 142 randomly displaced supercells, with Born charges found by perturbation theory with r²SCAN.", "The strongest bonds set the cubic forces' share, which says little of a loosely held atom.", "The carriers' medians are weighted by the heat that each mode carries, and that of the free path needn't be the product of the other two. These medians follow whichever modes still carry the heat, so more scattering can raise them.", "The carriers' speed along a direction is only its part that way, and the figures that name no direction are of the mean.", "Branches are counted from the lowest at each wavevector.", "The phonons' mesh has 315 wavevectors, and a listed mode's share of the heat is that of all its equivalent wavevectors together. The modes nearest Γ also stand for the longer waves that the mesh misses, so their shares, and those of the lowest frequencies, depend on the mesh. The four-phonon rates are sampled at random, so the lifetime and share of a mode that is scattered mostly that way can be far off.", "Tunnelling between branches is in the conductivity, and is left out of the shares of the heat and of the medians.", "Hydrogen's zero-point motion is large, and its effect on the force constants is left out. In our test, r²SCAN gave LiH 1.5 times its measured conductivity, and NaH 3 times a pressed pellet's.", "Wavevectors q are in the reciprocal axes of the conventional cell.", "The remaining notes are on the crystal's structure and ground state.", "The gap in r²SCAN is typically 20 to 30% too narrow, by our tests."], "caution": "Some of these results are doubtful; see the notes after them.", "values": {"conductivity_W_per_m_K": 2.0, "conductivity_by_axis_W_per_m_K": {"a": 2.6, "b": 2.1, "c": 1.1}, "principal_conductivities_W_per_m_K": [1.1, 2.1, 2.7], "isotopically_pure_conductivity_W_per_m_K": 2.0, "conductivity_in_100_nm_grains_W_per_m_K": 1.9, "conductivity_by_axis_within_one_100_nm_grain_W_per_m_K": {"a": 2.5, "b": 2.0, "c": 1.0}, "frequency_below_which_heat_is_carried_in_100_nm_grains_cm-1": {"50%": 115, "90%": 575}, "percent_of_heat_by_the_lowest_three_branches_in_100_nm_grains": 37, "lattice_thermal_diffusivity_mm2_per_s": 0.68, "isochoric_heat_capacity_MJ_per_m3_K": 2.85, "heat_carriers": {"median_free_path_nm": 2.1, "median_speed_km_per_s": 2.2, "median_lifetime_ps": 1.2, "percent_of_heat_capacity_that_carries_half_the_heat": 4.2}, "heat_carriers_along_the_best_direction": {"median_speed_km_per_s": 1.9, "median_lifetime_ps": 0.92, "percent_of_heat_capacity_that_carries_half_the_heat": 3.6}, "heat_carriers_along_the_worst_direction": {"median_speed_km_per_s": 2.0, "median_lifetime_ps": 2.8, "percent_of_heat_capacity_that_carries_half_the_heat": 0.29}, "frequency_below_which_heat_is_carried_cm-1": {"50%": 101, "90%": 563}, "percent_of_heat_by_frequency_cm-1": {"0 to 100": 49, "100 to 200": 16, "200 to 300": 8, "300 to 400": 6, "400 to 500": 7, "500 to 600": 6, "600 to 700": 3, "over 700": 5}, "percent_of_heat_by_branch": {"1": 10, "2": 17, "3": 14, "4": 6, "5": 4, "6": 2, "7 to 66": 48}, "modes_that_carry_the_most_heat": [{"branch": 3, "at": "q = (0, 0, 1/5)", "equivalent_wavevectors": 2, "frequency_cm-1": 37, "speed_km_per_s": 4.9, "lifetime_ps": 8.2, "percent_of_heat": 2.7}, {"branch": 3, "at": "q = (1/9, 0, 0)", "equivalent_wavevectors": 2, "frequency_cm-1": 51, "speed_km_per_s": 5.2, "lifetime_ps": 4.1, "percent_of_heat": 1.7}, {"branch": 2, "at": "q = (0, 1/7, 0)", "equivalent_wavevectors": 2, "frequency_cm-1": 27, "speed_km_per_s": 3.2, "lifetime_ps": 12, "percent_of_heat": 1.7}, {"branch": 1, "at": "q = (1/9, 0, 0)", "equivalent_wavevectors": 2, "frequency_cm-1": 28, "speed_km_per_s": 3.4, "lifetime_ps": 9.3, "percent_of_heat": 1.6}, {"branch": 2, "at": "q = (0, 0, 1/5)", "equivalent_wavevectors": 2, "frequency_cm-1": 29, "speed_km_per_s": 3.9, "lifetime_ps": 7.6, "percent_of_heat": 1.6}, {"branch": 2, "at": "q = (1/9, 0, 0)", "equivalent_wavevectors": 2, "frequency_cm-1": 29, "speed_km_per_s": 3.2, "lifetime_ps": 8.8, "percent_of_heat": 1.3}, {"branch": 2, "at": "q = (0, 1/7, 1/5)", "equivalent_wavevectors": 2, "frequency_cm-1": 34, "speed_km_per_s": 3.7, "lifetime_ps": 7.0, "percent_of_heat": 1.2}, {"branch": 1, "at": "q = (0, 1/7, 1/5)", "equivalent_wavevectors": 2, "frequency_cm-1": 26, "speed_km_per_s": 3.2, "lifetime_ps": 8.9, "percent_of_heat": 1.2}], "heat_capacity_weighted_anharmonic_linewidth_percent_of_frequency": 5.2, "that_linewidth_without_four_phonon_scattering_percent": 2.9, "cubic_forces_at_classical_thermal_displacements_percent_of_harmonic": 19, "four_phonon_percent_of_heat_carrying_phonons_scattering": 17, "tunnelling_percent_of_conductivity": 32}, "structure": {"cell": {"a": 4.614, "b": 6.613, "c": 9.024, "alpha": 75.14, "beta": 85.55, "gamma": 75.82}, "sites": [["Ba", "1a", 0, 0, 0], ["H", "2i", 0.4582, 0.4583, 0.1693], ["Si", "1b", 0, 0, 0.5], ["P", "2i", 0.0954, 0.5614, 0.7376], ["P", "2i", 0.4138, 0.1687, 0.6651], ["O", "2i", 0.0736, 0.2285, 0.3642], ["O", "2i", 0.1137, 0.5613, 0.1658], ["O", "2i", 0.1491, 0.0743, 0.6483], ["O", "2i", 0.2884, 0.4258, 0.6267], ["O", "2i", 0.3206, 0.6118, 0.8349], ["O", "2i", 0.3542, 0.8524, 0.4616], ["O", "2i", 0.4871, 0.9093, 0.172]], "relaxed_in": "r²SCAN", "starting_structure": "a measured one from the Crystallography Open Database"}, "ground_state": {"method": "r²SCAN", "program": "dft", "energy_above_hull_meV_per_atom": 0, "magnetic_order": "none"}, "notes_on_the_results": {"notes": ["The isotopes' scattering is by Tamura's formula, with each atom's density of modes from our own sum over 15,151 wavevectors, in place of phono3py's widths.", "The four-phonon rates are our own sum of the golden rule. Beside the quartic constants, their amplitude has the cubic ones in second order, which cancel much of the quartic term where stiff bonds swing.", "Resonances, which the three-phonon rates already count, are subtracted from the four-phonon ones, and a rate that then falls below zero is set to zero.", "The direction of the lowest principal value lies 5° from the normal to a and b.", "The mean conductivity may not be converged, since in the relaxation-time approximation it changes by 10% between a coarser mesh of phonons and this one.", "The conductivity would be 15% higher without four-phonon scattering, and unchanged in the relaxation-time approximation.", "Our own correction for the longest sound waves, which phono3py's mesh samples poorly, gives 7% of the conductivity.", "The grains' walls are taken to scatter every phonon. The conductivity in grains includes 0.62 W/(m K) of tunnelling, which was calculated again with the walls' scattering added to the modes' widths. The values by axis within one grain include tunnelling.", "Tunnelling isn't calculated again for the mean values without four-phonon scattering and with one isotope of each element, but is held at 0.62 W/(m K).", "By the fitted force constants, the lowest optical mode at Γ is 56 cm⁻¹, with 73% of its kinetic energy on Ba and 16% on O; and the lowest mode of the waves that double the cell, at q = (0, 1/2, 0), is 17 cm⁻¹, with 54% of its kinetic energy on Ba, 31% on O and 11% on P. Under 40 cm⁻¹ the fit can be off by tens of cm⁻¹, and can hide a weak instability. A mode can be low because its atoms are heavy, so these shares needn't show which atom is held most loosely.", "At 600 K its phonons are strongly damped. Heat then also shifts their frequencies, which is left out, and can change the value by a third or more.", "In its harmonic spectrum, by frozen waves, a mode at Γ or on the zone's boundary is too soft, beside the calculation's noise, to be sure of its frequency or that it's real."]}, "run_times": {"this_property": ["Drawing of randomly displaced supercells: 4 s on 4 vCPUs (AMD EPYC).", "r²SCAN single point, 138 runs: from 7 s (88 atoms, 4 k-points) to 17 s (110 atoms, 6 k-points) on 16 vCPUs (AMD EPYC), summing to 23 min.", "r²SCAN single point, 8 runs (66 atoms): from 11 s (3 k-points) to 17 s (4 k-points) on 4 vCPUs (AMD EPYC), summing to 1.9 min.", "r²SCAN DFPT permittivity and Born charges with their ground state (22 atoms, 40 k-points, further k-points of its own for the field's response): 17 s on 16 vCPUs (AMD EPYC).", "phono3py and our own script, phonon Boltzmann transport with three-phonon scattering and randomly sampled four-phonon processes, after a fit of force constants to given forces (22 atoms, 315 three-phonon q-points): 27 min on 16 vCPUs (AMD EPYC).", "Together these used 14 vCPU-hours."]}}